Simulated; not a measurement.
{"property": "XPS core-level shifts at a defect", "host": "monoclinic HfO₂", "formula": "HfO2", "space_group": "P2_1/c", "defect": "Zr on a site of Hf", "symbol": "Zr_Hf(0)", "charge": 0, "series": ["Core-level shifts of the host's atoms around a guest on a site of Hf in monoclinic HfO₂"], "method": "Every value is calculated by DFT, and not measured, in the plane-wave PAW program VASP 6.6.1. The cell has 144 sites, on a lattice from r²SCAN in our DFT code, with one mean-value k-point, a cutoff of 410 eV and the PAW files Hf_sv_GW, O and Zr_sv. The start is the lowest state of this charge in an earlier search of many sites, shapes and spins, in r²SCAN and HSE06. Its relaxation is in the meta-GGA r²SCAN, as a closed shell. That state's bonds, charges and core levels are used to choose at most three atoms, within 5.5 Å of the defect. On that structure, r²SCAN, the screened hybrid HSE06 and the GGA PBEsol give each one's binding energy as the difference of two total energies (ΔSCF), without and with a whole core hole. Its electron leaves the cell, the valence electrons relax, and the atoms and the other core electrons are held. The hole has no spin, and there is no spin–orbit coupling. Such an energy holds a constant of the PAW file, so only its shift is given, from a reference in the same supercell. Our own code aligns each cell with the perfect one by its far atoms' core levels, and takes out the potential of a charged defect's images, as Kumagai and Oba's point charges (Phys. Rev. B 89, 195205) in the crystal's calculated static permittivity. Bader charges are from critic2, with the smooth valence density summed in the whole density's basins, so they can differ from all-electron ones. The warm-ups start from neutral atoms' density, which in a charged cell draws a harmless warning from VASP's mixer (BRMIX).", "definitions": "A positive shift is to a higher binding energy. It's that between two peaks of one sample, with one Fermi level, in the limit of few defects. A defect that moves the Fermi level also moves all the peaks together, which isn't counted. A charged defect's own potential is counted, with no screening by free carriers or by a nearby defect of the other sign. The initial-state part is from the Kohn–Sham core level in the ground state, and the screening part is the rest, which is negative where the electrons screen the hole better than at the reference. The final state is the one that an SCF with a closed shell reached, and there are no satellites, widths or intensities. Few atoms lie beside a dilute defect, so a shift doesn't show that its peak could be seen. A small v is a vacancy.", "lab_check": "This method missed its lab check, whose mark was a mean miss of 25%. On 36 shifts of a host's atom with one or two known bonds changed, r²SCAN's mean miss was 0.63 eV, or 56% of the measured shifts' mean size (59% in HSE06 and 52% in PBEsol). Of the 34 that were measured at 0.3 eV or more, it gave 33 the right sign and 1 almost no shift, but it gave the smaller shift of Si–H in silicon the wrong sign. All are lines of O, C, Si, Ge or As, so no metal's line was checked, and none was measured at a lone defect in a bulk crystal. They are of the same bond at a surface, at an interface or in a film, where its strain, screening and charge differ. Our shift was too large in 13 of the 14 where our defect was charged (mostly O–H), and too small in 15 of the 22 where it was neutral. On 6 shifts between two forms of a guest, mostly in heavily doped or implanted samples, r²SCAN's mean miss was 2.55 eV (89%), with every sign right. Most of that miss is from two shifts in SiO₂ between forms of opposite charge, which it made about 2.5 times too large.", "known_error": "In our tests in r²SCAN, a cell about twice as large moved 35 shifts at 16 charged defects by a mean 0.02 eV (1.5% of their mean size) and at most 0.08, and 12 shifts at 6 neutral ones by a mean 0.04 eV (6%) and at most 0.15, at a deep defect in silicon. A cutoff of 600 eV with harder PAW files for the light elements moved 20 shifts by a mean 0.01 eV (0.7%). Like atoms' core levels in the perfect cells differ by up to 0.04 eV, and mostly by under 0.01, so a shift of under 0.1 eV means little. Searching 61 defects again, with three times the random moves, found a lower state at 7 of their 183 stable charges (4%).", "notes": ["Zr's own line isn't given, as this defect is the reference for Zr's other forms in this crystal.", "In our tests on a few gas molecules, this PAW file for Hf, with its frozen core, made Hf 4f shifts from the HfO₂ molecule's line about 0.3 eV (19%) larger than all-electron ΔSCF's in PySCF."], "lines": [{"line": "O 1s", "atom": "O3", "which": "the O whose bonds the defect changes most, or one of several such, which is on or near a site of its own, 2.1 Å from the nearest part of the defect", "neighbours_in_r²SCAN": "2 Hf at 2.04 to 2.13 Å and 1 Zr at 2.06 Å", "Bader_charge_in_r²SCAN_e": -1.3, "against": "the line of O on the same kind of site in the perfect crystal", "shift_eV": {"r²SCAN": -0.01, "HSE06": -0.01, "PBEsol": -0.01}, "shift_from_the_mean_line_of_all_its_sites_eV": {"r²SCAN": -0.25, "HSE06": -0.27, "PBEsol": -0.25}, "agreement_between_methods": "The three methods agree that it's within 0.1 eV of zero. They span 0.00 eV.", "parts_in_r²SCAN_eV": {"initial_state": 0.04, "screening": -0.05}, "alignment_and_images_included_in_r²SCAN_eV": 0.02, "reference_sites_in_r²SCAN": [{"share": 0.5, "neighbours": "4 Hf at 2.14 to 2.25 Å", "Bader_charge_e": -1.35, "shift_from_the_mean_eV": 0.24}, {"is_this_atom's": true, "share": 0.5, "neighbours": "3 Hf at 2.04 to 2.14 Å", "Bader_charge_e": -1.29, "shift_from_the_mean_eV": -0.24}]}, {"line": "Hf 4f", "atom": "Hf17", "which": "of the Hf at and around the defect, the one with the largest initial-state shift, which is on or near a site of its own, 4.0 Å from the nearest part of the defect", "neighbours_in_r²SCAN": "7 O at 2.04 to 2.25 Å", "Bader_charge_in_r²SCAN_e": 2.65, "against": "the line of Hf in the perfect crystal", "shift_eV": {"r²SCAN": -0.01, "HSE06": -0.01, "PBEsol": -0.01}, "agreement_between_methods": "The three methods agree that it's within 0.1 eV of zero. They span 0.00 eV.", "parts_in_r²SCAN_eV": {"initial_state": -0.01, "screening": 0.0}, "alignment_and_images_included_in_r²SCAN_eV": 0.02, "reference_sites_in_r²SCAN": [{"neighbours": "7 O at 2.04 to 2.25 Å", "Bader_charge_e": 2.65}]}], "structure_in_r²SCAN": {"shape": "One Zr lies on a 7-fold site of Hf, with 7 O at 2.05 to 2.26 Å.", "largest_force_eV_per_Å": 0.02, "triplet_above_the_closed_shell_at_this_structure_and_k_point_eV": 4.68, "nearest_and_most_shifted_atoms": {"columns": "atom, x, y and z (Å from the defect's middle), Bader charge (e), and initial-state shift (eV; Hf 4f and O 1s) from its own site in the perfect crystal, or for one of the defect's own atoms from its reference", "rows": ["Zr1 0.000 0.000 0.000 +2.66 –", "O2 1.179 -1.514 -0.715 -1.30 +0.04", "O3 1.724 1.092 0.292 -1.30 +0.04", "O4 -0.660 1.484 -1.412 -1.36 +0.03", "O5 0.748 -0.659 1.909 -1.29 +0.02", "O6 -1.580 -1.124 0.991 -1.35 +0.02", "O7 -1.145 -1.047 -1.637 -1.35 +0.03", "O8 -1.096 1.562 1.215 -1.35 +0.00", "Hf9 2.463 0.434 2.183 +2.65 +0.00", "Hf10 0.429 -2.162 -2.608 +2.65 +0.00", "Hf11 -0.438 -2.159 2.621 +2.65 -0.01", "Hf12 -2.222 -2.592 -0.426 +2.65 +0.00", "Hf13 -2.224 2.594 -0.425 +2.65 +0.00", "Hf14 -2.654 0.434 2.187 +2.65 +0.00", "Hf15 -1.790 0.434 -3.040 +2.65 +0.01", "O16 -3.400 1.088 0.293 -1.29 +0.00", "Hf17 -0.438 3.025 2.620 +2.65 -0.01", "O18 -0.219 -3.631 -4.016 -1.35 +0.01", "O19 3.597 1.474 3.814 -1.35 +0.01"]}, "primitive_cell_Å": ["5.1136 0.0000 -0.0068", "0.0000 5.1816 0.0000", "-0.8647 0.0000 5.2237"], "supercell_matrix": [[-1, 2, -1], [1, 2, 1], [2, -1, -1]], "nearest_image_Å": 12.4}, "run_times": ["r²SCAN relaxation in VASP, with core levels and a triplet's single point (144 atoms): 491 s on 16 vCPUs (Intel Xeon).", "r²SCAN relaxation of the perfect cell in VASP, with core levels and Bader charges (144 atoms): 341 s on 16 vCPUs (AMD EPYC).", "r²SCAN single point in VASP, and its Bader charges in critic2, 2 runs (144 atoms): 203 to 274 s each on 16 vCPUs (AMD EPYC, Intel Xeon).", "r²SCAN single points without a core hole and with each, in VASP, from a semilocal warm-up, 3 runs (144 atoms): 580 to 891 s each on 16 vCPUs (AMD EPYC).", "HSE06 single point without a core hole, in VASP, from a semilocal warm-up, 2 runs (144 atoms): 1,096 to 2,156 s each on 16 vCPUs (AMD EPYC, Intel Xeon).", "HSE06 single point with a core hole, in VASP, from a semilocal warm-up, 5 runs (144 atoms): 1,190 to 1,667 s each on 16 vCPUs (AMD EPYC, Intel Xeon).", "PBEsol single points without a core hole and with each, in VASP, from a semilocal warm-up, 3 runs (144 atoms): 370 to 656 s each on 16 vCPUs (AMD EPYC).", "PBEsol single point without a core hole, in VASP, from a semilocal warm-up (144 atoms): 222 s on 16 vCPUs (AMD EPYC)."]}